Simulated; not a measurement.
{"material": "amorphous SiO₂/largely crystalline HfO₂ with an oxide layer of 50% Nb and 50% Zr, at 10.9×10¹⁴ cations/cm²", "family": "thinner and thicker dipole layers between amorphous silica and largely crystalline hafnia", "design": {"dopant": "Zr", "codopant": "Nb", "share": 50, "cations": 12}, "added_cations_1e14_per_cm2": {"Nb": 5.44, "Zr": 5.44}, "method": "Learned potentials made this structure. NEP89 quenched the two films, and PET-MAD relaxed them, and then, with every mass set to 25 u, melted the middle of the stack at 5000 K, held it at 3200 K for 4.5 ps, cooled it to 1400 K in 9 ps and then to 100 K, and relaxed it. r²SCAN at 500 eV (PAW, Γ point, dipole correction) then relaxed it for up to 12 steps, towards 0.12 eV/Å. Atoms tagged 0 stayed where the potentials put them, and those tagged 2 moved as one body. The undoped stacks' and crystalline oxides' values were calculated beforehand in the DFT code, with the same PAW files. A threshold shift is the vacuum step of a blank, which is the same stack with a layer of HfO₂, less this stack's. The blank's layer has as many cations as this one. What HSE06 adds to the blank is taken from a blank with eight. No cell was tested for whether bonds still join the silica to the hafnia.", "check_against_measurements": "At this dose the method failed its check. With La, Al and Y, mean shifts from the blank were 0.37 V off, where predicting no shift gives 0.29, though the three came out in the measured order. From the stack with no layer, which wasn't the check's zero, they were 0.20 V off. The measured values were interpolated or scaled from other doses, and the other elements and quantities are unchecked at this one. No measured shift was compared for Nb. No measured shift was compared for Zr.", "limits": "There is no silicon channel, gate metal or fixed charge, and the layer was put at the interface by hand. The potentials have no explicit long-range electrostatics. PET-MAD's energies favour large dipoles more than r²SCAN's do, so it probably exaggerates differences between layers. The slab's free faces can set its gap. The melt's height is fixed by an assumed volume for each oxide, which the added thickness mostly repeats.", "note": "This is one small glass. Its step scatters from glass to glass by 0.6 to 1.2 V, depending on the layer, so only the mean of many is a prediction. A state's shares are as the DFT code divides it among the atoms, and another division would give other shares.", "zero_of_the_shifts": "The blank only adds HfO₂ to HfO₂, which should shift nothing, yet its vacuum step lies 0.41 ± 0.05 V from that of the stack with no layer, for an unknown cause. So the zero of these shifts is unsure by about that much, and those from the blank were mostly more negative than the measured ones. This layer's mean shift is negative from the blank and positive from the stack with no layer, so the calculation doesn't show which way it moves a threshold.", "threshold_shift_of_all_cells_V": {"mean": -0.252, "standard_error": 0.07, "cells": 127, "mean_from_the_stack_with_no_layer": 0.148}, "r2SCAN": {"vacuum_step_hafnia_less_silica_eV": -1.387, "slab_gap_eV": 3.181, "highest_filled_state_shares": {"O": 0.94, "Si": 0.0, "Hf": 0.03, "Zr": 0.03, "Nb": 0.0}, "lowest_empty_state_shares": {"O": 0.33, "Si": 0.01, "Hf": 0.03, "Zr": 0.01, "Nb": 0.62}, "threshold_shift_V": -0.558, "largest_force_left_eV_per_angstrom": 0.111, "dopants": {"Nb": {"effective_coordination_number": 4.66, "oxygen_bond_angstrom": 1.918, "share_of_its_oxygens_on_Si": 0.39, "share_of_its_oxygens_on_Hf": 0.29}, "Zr": {"effective_coordination_number": 5.15, "oxygen_bond_angstrom": 2.079, "share_of_its_oxygens_on_Si": 0.17, "share_of_its_oxygens_on_Hf": 0.46}}, "Si_O_Si_bridges": 39, "oxygens_on_one_Si": 18, "O_O_bonds": 0}, "structure_from_the_learned_potentials": {"cell_angstrom": [10.5, 10.5, 31.0], "elements": "O O O O O Si Si O O O O O O O Si O O Si O O O Si Si Si Si O O Si O O O Si O Si O O O O O O O Si O O O Si O Si O O Si Si O O Si O Si O O Si Si O O O Si O Si O O Si O Si Hf Hf Hf Hf Hf O O O O Hf O O Hf O Hf Hf Hf O O O O Hf O Hf O O O O O O O O O O O O O O O Hf Hf O Hf O Hf O O O Hf O Hf O O O O Hf O Hf O Hf Hf Hf O O O O O O O O O Hf Zr O O O O O O O Nb O Nb O Zr Zr O O Nb Nb Zr O O O O O Nb O O O O O Zr O Nb O O O Zr O O", "tags": "111011110011111000011110100010110000011011011000010000010010110001100001212121212122212122111222111222212211211212212212111122111111212212212211111111111111111111111111111111111111111", "positions_angstrom": [[5.909, 10.452, 14.555], [2.284, 7.587, 10.545], [2.072, 4.691, 10.118], [6.349, 4.383, 5.795], [6.766, 9.006, 9.302], [4.646, 0.118, 15.548], [9.092, 7.068, 15.603], [5.166, 10.487, 10.993], [3.03, 7.819, 6.147], [0.044, 4.913, 8.526], [0.036, 0.481, 9.779], [7.792, 2.884, 12.203], [7.211, 9.244, 12.0], [5.266, 7.844, 11.101], [3.712, 0.725, 10.881], [4.617, 9.996, 6.316], [5.6, 1.878, 5.801], [1.66, 4.864, 8.582], [2.139, 3.711, 7.55], [0.443, 6.466, 17.73], [6.609, 5.614, 12.007], [7.818, 2.456, 10.655], [2.461, 8.836, 9.478], [7.954, 4.515, 6.059], [5.742, 6.297, 10.82], [3.749, 8.804, 8.496], [10.024, 2.492, 7.481], [2.183, 3.877, 5.929], [6.378, 2.851, 10.028], [4.959, 3.397, 7.875], [9.526, 8.357, 16.536], [9.648, 0.67, 14.044], [3.728, 3.622, 5.499], [8.817, 10.15, 6.195], [9.662, 0.844, 5.464], [1.021, 2.878, 5.333], [1.15, 9.013, 8.494], [8.044, 0.855, 10.576], [6.48, 6.413, 9.359], [2.187, 6.271, 7.987], [7.961, 7.533, 14.567], [3.507, 2.128, 13.635], [5.723, 0.973, 8.274], [9.4, 9.014, 10.334], [2.635, 10.13, 10.413], [6.803, 7.678, 8.346], [1.872, 5.429, 5.52], [10.202, 9.527, 8.978], [5.679, 7.827, 7.177], [3.199, 1.351, 12.253], [5.149, 3.364, 6.247], [10.038, 2.383, 5.853], [9.385, 9.998, 7.697], [8.171, 4.303, 7.675], [5.798, 0.552, 6.692], [3.891, 1.951, 9.836], [9.48, 3.697, 8.423], [8.848, 3.365, 5.313], [9.884, 0.561, 12.422], [4.233, 8.568, 6.982], [6.103, 9.196, 10.777], [9.026, 3.201, 9.881], [7.244, 10.468, 6.312], [8.555, 5.945, 5.543], [9.135, 7.288, 6.262], [9.467, 2.073, 14.803], [5.234, 2.316, 9.024], [8.223, 7.359, 7.621], [0.26, 7.228, 6.44], [1.817, 6.752, 6.475], [8.934, 8.699, 5.461], [9.454, 0.12, 10.931], [0.944, 1.385, 25.251], [5.23, 4.91, 21.606], [3.538, 3.136, 24.166], [2.759, 6.616, 20.354], [8.786, 6.635, 24.142], [3.88, 1.651, 20.005], [2.422, 4.884, 23.87], [6.384, 6.554, 21.828], [7.667, 4.886, 23.858], [2.466, 3.191, 20.341], [4.909, 3.14, 25.639], [7.351, 10.13, 25.676], [6.203, 1.384, 25.262], [3.872, 10.12, 21.884], [3.539, 6.637, 24.163], [7.661, 10.358, 19.848], [8.784, 10.135, 24.142], [2.095, 3.133, 25.687], [1.159, 6.64, 21.672], [3.844, 6.642, 22.09], [9.643, 7.52, 19.841], [6.203, 4.885, 25.259], [10.153, 3.135, 25.618], [0.948, 4.883, 25.253], [6.348, 10.462, 21.482], [9.087, 4.892, 20.062], [0.488, 4.305, 16.075], [4.948, 1.392, 23.68], [4.949, 8.386, 23.679], [7.352, 6.635, 25.674], [2.094, 6.636, 25.679], [4.375, 9.106, 16.124], [7.668, 8.385, 23.855], [10.195, 1.389, 23.661], [6.286, 1.869, 19.457], [9.104, 10.091, 21.873], [10.196, 8.389, 23.663], [6.551, 4.902, 19.76], [2.917, 3.201, 18.202], [6.205, 8.383, 25.258], [7.854, 3.253, 20.151], [7.351, 3.136, 25.676], [0.947, 8.386, 25.25], [1.368, 4.89, 19.692], [3.536, 10.138, 24.162], [4.907, 10.138, 25.634], [9.457, 9.83, 18.817], [2.093, 10.136, 25.683], [7.806, 6.566, 20.338], [9.022, 3.167, 21.979], [5.198, 1.56, 21.565], [7.293, 8.501, 20.625], [10.154, 6.636, 25.617], [4.908, 6.637, 25.639], [3.766, 3.12, 22.062], [5.508, 8.47, 21.654], [8.123, 3.583, 17.799], [6.546, 3.994, 13.172], [8.912, 1.523, 20.034], [10.43, 4.941, 21.546], [8.785, 3.136, 24.143], [10.362, 1.327, 21.507], [2.42, 1.388, 23.868], [10.196, 4.884, 23.665], [1.013, 3.218, 21.734], [2.423, 8.389, 23.869], [4.946, 4.89, 23.68], [3.819, 4.846, 20.23], [10.152, 10.141, 25.616], [7.667, 1.385, 23.864], [6.945, 7.065, 18.511], [10.478, 8.394, 21.586], [2.616, 10.288, 20.219], [6.532, 9.771, 18.33], [0.057, 6.92, 14.836], [6.392, 3.191, 21.696], [3.323, 5.969, 13.374], [8.557, 5.811, 16.452], [1.425, 9.067, 17.108], [3.712, 9.847, 18.654], [1.792, 5.253, 17.64], [1.48, 8.471, 19.785], [2.586, 5.961, 11.47], [2.706, 5.678, 15.898], [6.715, 5.387, 17.514], [4.079, 7.166, 15.03], [4.354, 5.468, 10.831], [5.328, 6.65, 16.576], [10.478, 8.404, 18.362], [4.7, 2.312, 18.189], [9.018, 3.654, 16.044], [0.473, 10.397, 14.658], [3.5, 0.927, 14.755], [3.021, 6.475, 18.274], [9.092, 6.633, 22.08], [4.968, 1.131, 16.795], [0.881, 8.745, 15.385], [1.059, 5.432, 12.446], [5.385, 3.814, 17.49], [7.418, 4.15, 14.901], [5.476, 7.872, 13.855], [4.485, 7.883, 20.027], [5.112, 8.477, 18.08], [1.093, 10.084, 21.756], [6.978, 9.029, 13.843], [2.328, 3.176, 13.984], [4.907, 2.949, 13.502], [1.349, 1.402, 20.016], [1.594, 4.951, 14.34], [8.454, 10.146, 14.362], [2.414, 8.287, 14.55]]}, "structure_after_r2SCAN": {"cell_angstrom": [10.5, 10.5, 31.0], "elements": "O O O O O Si Si O O O O O O O Si O O Si O O O Si Si Si Si O O Si O O O Si O Si O O O O O O O Si O O O Si O Si O O Si Si O O Si O Si O O Si Si O O O Si O Si O O Si O Si Hf Hf Hf Hf Hf O O O O Hf O O Hf O Hf Hf Hf O O O O Hf O Hf O O O O O O O O O O O O O O O Hf Hf O Hf O Hf O O O Hf O Hf O O O O Hf O Hf O Hf Hf Hf O O O O O O O O O Hf Zr O O O O O O O Nb O Nb O Zr Zr O O Nb Nb Zr O O O O O Nb O O O O O Zr O Nb O O O Zr O O", "tags": "111011110011111000011110100010110000011011011000010000010010110001100001212121212122212122111222111222212211211212212212111122111111212212212211111111111111111111111111111111111111111", "positions_angstrom": [[6.043, 10.502, 14.446], [2.305, 7.596, 10.52], [2.096, 4.673, 10.104], [6.349, 4.383, 5.795], [6.777, 9.011, 9.287], [4.801, 0.182, 15.463], [9.33, 7.151, 15.5], [5.168, 10.47, 10.973], [3.03, 7.819, 6.147], [0.044, 4.913, 8.526], [0.046, 0.518, 9.704], [7.825, 2.909, 12.221], [7.268, 9.258, 11.937], [5.293, 7.831, 11.092], [3.723, 0.724, 10.862], [4.617, 9.996, 6.316], [5.6, 1.878, 5.801], [1.66, 4.864, 8.582], [2.139, 3.711, 7.55], [0.669, 6.582, 17.609], [6.628, 5.607, 12.0], [7.823, 2.481, 10.668], [2.462, 8.852, 9.471], [7.954, 4.515, 6.059], [5.77, 6.284, 10.804], [3.749, 8.804, 8.496], [10.024, 2.492, 7.481], [2.183, 3.877, 5.929], [6.378, 2.846, 10.042], [4.959, 3.397, 7.875], [9.76, 8.452, 16.418], [9.8, 0.754, 13.963], [3.728, 3.622, 5.499], [8.817, 10.15, 6.195], [9.662, 0.844, 5.464], [1.021, 2.878, 5.333], [1.15, 9.013, 8.494], [8.071, 0.885, 10.583], [6.515, 6.41, 9.352], [2.187, 6.271, 7.987], [8.18, 7.602, 14.478], [3.579, 2.142, 13.607], [5.723, 0.973, 8.274], [9.451, 9.051, 10.365], [2.625, 10.145, 10.407], [6.803, 7.678, 8.346], [1.872, 5.429, 5.52], [10.202, 9.527, 8.978], [5.679, 7.827, 7.177], [3.247, 1.359, 12.241], [5.149, 3.364, 6.247], [10.038, 2.383, 5.853], [9.385, 9.998, 7.697], [8.171, 4.303, 7.675], [5.798, 0.552, 6.692], [3.894, 1.95, 9.822], [9.48, 3.697, 8.423], [8.848, 3.365, 5.313], [10.001, 0.672, 12.342], [4.233, 8.568, 6.982], [6.116, 9.188, 10.764], [9.026, 3.223, 9.887], [7.244, 10.468, 6.312], [8.555, 5.945, 5.543], [9.135, 7.288, 6.262], [9.618, 2.166, 14.704], [5.24, 2.318, 9.023], [8.223, 7.359, 7.621], [0.26, 7.228, 6.44], [1.817, 6.752, 6.475], [8.934, 8.699, 5.461], [9.506, 0.182, 10.892], [1.225, 1.539, 25.096], [5.498, 5.059, 21.45], [3.819, 3.29, 24.011], [3.014, 6.777, 20.22], [9.068, 6.789, 23.988], [4.107, 1.799, 19.867], [2.703, 5.038, 23.716], [6.657, 6.7, 21.677], [7.948, 5.04, 23.703], [2.711, 3.345, 20.227], [5.19, 3.294, 25.485], [7.632, 10.284, 25.521], [6.484, 1.538, 25.107], [4.135, 10.265, 21.728], [3.82, 6.791, 24.008], [7.914, 10.481, 19.672], [9.066, 10.289, 23.987], [2.377, 3.287, 25.532], [1.427, 6.797, 21.54], [4.125, 6.816, 21.935], [9.913, 7.644, 19.699], [6.485, 5.039, 25.105], [10.434, 3.289, 25.463], [1.229, 5.037, 25.098], [6.607, 10.607, 21.308], [9.326, 5.032, 19.918], [0.674, 4.382, 16.024], [5.23, 1.546, 23.526], [5.23, 8.54, 23.524], [7.633, 6.789, 25.519], [2.375, 6.79, 25.525], [4.55, 9.171, 16.039], [7.949, 8.539, 23.7], [10.477, 1.543, 23.506], [6.495, 2.012, 19.293], [9.367, 10.232, 21.727], [10.477, 8.543, 23.508], [6.786, 5.053, 19.604], [3.132, 3.368, 18.082], [6.486, 8.537, 25.103], [8.099, 3.392, 19.985], [7.633, 3.29, 25.521], [1.229, 8.54, 25.096], [1.59, 5.031, 19.591], [3.818, 10.292, 24.008], [5.189, 10.292, 25.48], [9.729, 9.945, 18.682], [2.374, 10.29, 25.529], [8.062, 6.711, 20.179], [9.291, 3.311, 21.815], [5.458, 1.704, 21.411], [7.554, 8.641, 20.456], [10.436, 6.79, 25.462], [5.189, 6.791, 25.484], [4.038, 3.269, 21.912], [5.773, 8.612, 21.502], [8.349, 3.66, 17.722], [6.607, 4.024, 13.205], [9.138, 1.652, 19.894], [10.686, 5.094, 21.394], [9.066, 3.29, 23.988], [10.608, 1.484, 21.355], [2.701, 1.542, 23.713], [10.477, 5.038, 23.51], [1.274, 3.366, 21.618], [2.704, 8.543, 23.715], [5.227, 5.044, 23.525], [4.057, 5.003, 20.102], [10.433, 10.295, 25.462], [7.948, 1.539, 23.71], [7.234, 7.192, 18.328], [10.74, 8.546, 21.441], [2.857, 10.452, 20.073], [6.797, 9.899, 18.142], [0.282, 6.998, 14.722], [6.651, 3.333, 21.536], [3.445, 6.002, 13.285], [8.807, 5.881, 16.334], [1.67, 9.178, 16.942], [3.99, 9.996, 18.538], [2.014, 5.344, 17.546], [1.749, 8.609, 19.644], [2.651, 5.969, 11.409], [2.913, 5.718, 15.804], [6.93, 5.509, 17.361], [4.245, 7.22, 14.941], [4.395, 5.443, 10.75], [5.525, 6.738, 16.481], [10.75, 8.512, 18.223], [4.922, 2.425, 18.05], [9.198, 3.725, 15.964], [0.658, 10.51, 14.531], [3.594, 0.942, 14.72], [3.238, 6.592, 18.144], [9.357, 6.782, 21.922], [5.178, 1.235, 16.655], [1.094, 8.853, 15.233], [1.142, 5.455, 12.411], [5.61, 3.917, 17.349], [7.489, 4.235, 14.933], [5.67, 7.888, 13.796], [4.764, 8.001, 19.869], [5.374, 8.598, 17.952], [1.357, 10.238, 21.6], [7.145, 9.079, 13.785], [2.414, 3.201, 13.946], [4.983, 2.958, 13.5], [1.579, 1.568, 19.866], [1.736, 5.001, 14.281], [8.616, 10.22, 14.285], [2.625, 8.378, 14.403]]}, "run_times": ["melt and quench of 2 cells with the learned potential PET-MAD, 64 runs (183 atoms): 2,606 to 5,944 s each on 4 vCPUs (AMD EPYC, Intel Xeon).", "r²SCAN relaxation, 127 runs (183 atoms): 111 to 763 s each on 16 vCPUs (AMD EPYC, Intel Xeon).", "HSE06 single point, 4 runs (183 atoms): 611 to 882 s each on 16 vCPUs (AMD EPYC, Intel Xeon)."]}